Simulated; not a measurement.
{"formula": "Y7PBr12", "space_group": "R-3", "property": "orbital make-up of the electronic states", "method": {"name": "r²SCAN+rVV10, with Löwdin's projections of the states", "program": "our DFT code", "known_error": "In our tests on 61 crystals, our DFT code and VASP agreed within 0.05 eV on a centre and 1 point on a share nine times in ten, but another choice of orbitals often changes a share by 10 to 60% of itself, and typically moves a centre by 0.1 eV, or by 0.3 for an early metal's d and 0.7 for a metal's p."}, "notes": ["Our DFT code projects the states on free atoms' orbitals, made orthogonal by Löwdin's method, and our own script averages over energy, so counts and shares are approximate.", "A shell's centre is the mean energy of the middle 80% of its filled states, over all its element's atoms, and its marks are the means around their 10% and 90% points. Its count includes its share of the bonds, so a formally empty shell has one too.", "Energies are from the valence-band top, and states are counted down to −17 eV. A shell may have gaps between its marks, so its centre is a mean and needn't be a level. Weight in a distant band can pull a mark far out, and the centre too.", "The shares of the highest filled and the lowest empty state are means over any states that are degenerate with them. Those within 0.3 eV can differ, since a flatter band nearby can outweigh that state.", "The rest of the states lies in shells that aren't named, such as most elements' outer s, or in no orbital, as between the atoms. Most metals' empty p shells aren't projected on, so their neighbours' counts and shares take in part of that weight.", "The d shell of Y is wide enough to take in part of the neighbours' states, so its weight in the filled states can be too high.", "These states are calculated without spin–orbit coupling, which would split Br 4p."], "caution": "The crystal's structure or ground state is in some doubt; see the notes after the results.", "structure": {"cell": {"a": 14.431, "c": 9.726}, "sites": [["Y", "3a", 0, 0, 0], ["Y", "18f", 0.0467, 0.1664, 0.3483], ["P", "3b", 0, 0, 0.5], ["Br", "18f", 0.0202, 0.5877, 0.1652], ["Br", "18f", 0.0515, 0.1837, 0.8401]], "relaxed_in": "r²SCAN+rVV10", "starting_structure": "a calculated one from the Alexandria database"}, "values": {"filled_shells": {"Y 4d": {"electrons_per_atom": 1.9, "centre_eV": -3.34, "lower_mark_eV": -6.5, "upper_mark_eV": -0.2}, "P 3p": {"electrons_per_atom": 3.6, "centre_eV": -3.61, "lower_mark_eV": -4.5, "upper_mark_eV": -3.5}, "Br 4p": {"electrons_per_atom": 5.3, "centre_eV": -5.42, "lower_mark_eV": -6.4, "upper_mark_eV": -4.4}}, "shares_within_0.3_eV_of_the_valence_band_top_percent": {"Y 4d": 88, "Br 4p": 7, "the rest": 5}, "shares_within_0.3_eV_of_the_conduction_band_bottom_percent": {"Y 4d": 81, "Br 4p": 12, "P 3p": 1, "the rest": 6}, "shares_of_the_highest_filled_state_percent": {"Y 4d": 87, "Br 4p": 7, "the rest": 6}, "shares_of_the_lowest_empty_state_percent": {"Y 4d": 80, "Br 4p": 13, "P 3p": 1, "the rest": 6}}, "ground_state": {"method": "r²SCAN+rVV10", "program": "our DFT code", "energy_above_hull_meV_per_atom": 3, "magnetic_order": "none"}, "notes_on_the_results": {"notes": ["The remaining notes are on the crystal's structure and ground state.", "In r²SCAN+rVV10, a gap as narrow as this crystal's is often half the real one, or less."]}, "run_times": {"this_property": ["Our DFT code, r²SCAN+rVV10 single point with density of states (20 atoms, 4×4×4 k-mesh, 8×8×8 k-mesh for the density of states): 95 s on 16 vCPUs (Intel Xeon)."]}}